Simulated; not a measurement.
{"formula": "GeIrS", "space_group": "P2_1/c", "property": "relaxed structure and formation energy", "method": {"name": "r²SCAN", "program": "our DFT code", "known_error": "On compounds other than oxides and halides in our tests, it missed measured formation enthalpies by 0.06 eV per atom and volumes by 1.6% on average. Its competing phases and elements may have used any of our builds. Put on one zero, their energies agreed within 0.13 meV per atom in nine of ten, but about one magnetic run in fifty ended in another state."}, "notes": ["The values with spin–orbit coupling rest on a further run, with no atom moved. All the others leave it out. In our tests on six compounds, our DFT code and VASP differed by 0.01 eV per atom on average in the coupling's effect on the formation energy.", "The hull is built from a list of measured and predicted phases of these elements, in the same method. Most of those were relaxed by a learned potential and then loosely by DFT, which in a few left the potential's cell as it was.", "In our tests the cohesive energies of 22 transition metals missed by 0.4 eV per atom on average, and a compound carries its elements' errors in proportion."], "values": {"formation_energy_eV_per_atom": -0.545, "energy_above_hull_meV_per_atom": 0, "cohesive_energy_eV_per_atom": 5.2, "band_gap_eV": 1.0, "gap_is_direct": false, "least_direct_gap_eV": 1.35, "density_g_per_cm3": 9.85, "volume_Å3_per_atom": 16.69, "magnetic_order": "none", "formation_energy_with_spin_orbit_eV_per_atom": -0.533, "band_gap_with_spin_orbit_eV": 0.98, "least_direct_gap_with_spin_orbit_eV": 1.21, "dimensions_of_bonding": 3, "is_polar": false, "nearest_neighbours_Å": {"Ge–Ir": 2.39, "Ge–S": 2.39}, "neighbours": {"Ge": "1 S at 2.39 Å and 3 Ir (1 at 2.39, 1 at 2.40 and 1 at 2.45 Å) [2 more S at 3.18 to 3.21 Å]", "Ir": "3 Ge (1 at 2.39, 1 at 2.40 and 1 at 2.45 Å), 3 S (1 at 2.42, 1 at 2.46 and 1 at 2.47 Å) and 1 Ir at 2.99 Å", "S": "1 Ge at 2.39 Å and 3 Ir (1 at 2.42, 1 at 2.46 and 1 at 2.47 Å) [SGeIr₃ tetrahedron, angles 98 to 120°]"}, "shortest_distances_of_other_pairs_Å": {"Ge–Ge": 3.35}, "lowest_mixture_of_other_formulas": [{"formula": "Ge3Ir2S3", "space_group": "R-3", "share_of_atoms": 0.889, "formation_energy_eV_per_atom": -0.591, "structure_is_from": "OQMD"}, {"formula": "Ir", "share_of_atoms": 0.111}], "energy_above_that_mixture_meV_per_atom": -20}, "structure": {"cell": {"a": 5.955, "b": 5.985, "c": 6.099, "beta": 112.92}, "sites": [["Ge", "4e", 0.1631, 0.1347, 0.3194], ["Ir", "4e", 0.2376, 0.5028, 0.2111], ["S", "4e", 0.3406, 0.6169, 0.6289]], "relaxed_in": "r²SCAN", "before_relaxation": {"source": "a guess, made by putting other elements into a known structure and scaling its cell", "space_group": "P2_1/c", "cell": {"a": 6.036, "b": 5.988, "c": 6.161, "beta": 115.62}, "sites": [["Ge", "4e", 0.152, 0.1521, 0.3317], ["Ir", "4e", 0.2348, 0.5036, 0.2116], ["S", "4e", 0.3447, 0.6276, 0.6239]]}}, "notes_on_the_results": {"notes": ["DFT reaches this structure both by itself and after a learned potential has taken the relaxation's first steps. No distortion of lower symmetry was looked for, except any that an order of spins or orbitals brings, so the crystal may be unstable against one.", "Through its 3 S, Ir shares an edge with 1 Ir, and corners with 4 Ir (Ir–S–Ir 119 to 120°). That count leaves out Ge.", "The formation energy is relative to diamond Ge, fcc Ir and orthorhombic S₈.", "Another structure of this formula, one from Alexandria in space group P2_1, lies 3 meV per atom below the crystal, which counts as a tie, and has nearly the same volume.", "No moments survive from a start with parallel spins.", "The band gap is indirect, from the zone-boundary point k = (0.5, 0, 0) to a point near k = (0.1, 0.38, −0.36). The least direct gap lies at the zone-boundary point k = (0, 0.5, 0.5). Here k is in the reciprocal axes of the conventional cell.", "At its size, the gap in r²SCAN is typically 20 to 40% too narrow, by our tests, and can be under half the real one."]}, "run_times": {"relaxation_and_ground_state": ["The learned potential PET-MAD, first guess at the structure, which DFT may not use (12 atoms): 23 s on 4 vCPUs (AMD EPYC).", "Our DFT code, r²SCAN single point, 4 runs (12 atoms): from 8 s (36 k-points) to 18 s (192 k-points) on 4 vCPUs (AMD EPYC), summing to 53 s.", "Our DFT code, r²SCAN relaxation, 2 runs (12 atoms): 17 s (36 k-points, 7 steps) and 19 s (48 k-points, 6 steps) on 4 vCPUs (AMD EPYC).", "Our DFT code, r²SCAN single point with band energies (12 atoms, 48 k-points, bands at 87 k-points): 11 s on 16 vCPUs (AMD EPYC).", "Our DFT code, r²SCAN single point with band energies, 3 runs (12 atoms, 48 k-points): from 8 s (bands at 6 k-points) to 14 s (bands at 23 k-points) on 4 vCPUs (AMD EPYC), summing to 33 s.", "Our DFT code, r²SCAN+SOC single point with band energies (12 atoms, 36 k-points, bands at 13 k-points): 8 s on 16 vCPUs (AMD EPYC).", "Together these used 15 vCPU-minutes."]}}